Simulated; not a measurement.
{"formula": "V4FeRu", "space_group": "P4/mmm", "property": "magnetic moments under pressure", "method": {"name": "r²SCAN, from cells of slightly less and more volume with the shape and atoms relaxed, at 0 K", "program": "dft", "known_error": "In our tests of r²SCAN on three strongly magnetic metals, the net moment's fall with pressure was within 12% of the measured one in two of them, but three times too small in YFe₂, and in 29 crystals whose d ln m/d ln V was 1 or more, another meta-GGA found no magnetic order in half, and typically differed by a factor of two in the rest."}, "notes": ["r²SCAN can give V, Cr or Mn moments that are too large, or that the real metal lacks, and may then make it far too soft. In one test, on ten metals in which a third or more of the atoms were of those elements and had at least 1 μB, three bulk moduli were 24 to 43% below the measured ones, and the rest within 18%.", "The remaining notes are on the crystal's structure and ground state.", "r²SCAN puts the magnetic metals Cr, Fe and Co too low in energy beside many of their compounds, so one that has been made can seem unstable, most of all where that element is among its competing phases.", "r²SCAN can give a metal moments that are too large, or that the real one lacks, and can choose the wrong order."], "caution": "The crystal's structure or ground state is in some doubt; see the notes after the results.", "values": {"log_moment_slope_with_log_volume": 4.21, "hydrostatic_bulk_modulus_GPa": 181}, "structure": {"cell": {"a": 2.96, "c": 8.917}, "sites": [["V", "2g", 0, 0, 0.3292], ["V", "2h", 0.5, 0.5, 0.162], ["Fe", "1a", 0, 0, 0], ["Ru", "1d", 0.5, 0.5, 0.5]], "relaxed_in": "r²SCAN", "starting_structure": "a calculated one from the Alexandria database"}, "ground_state": {"method": "r²SCAN", "program": "dft", "energy_above_hull_meV_per_atom": 36, "magnetic_order": "ferrimagnetic", "kind_of_order_is_decided_in_this_method": false}, "notes_on_the_results": {"notes": ["With 2% less and more volume (steps of 0.02 in ln V), and the shape and atoms relaxed, in the same magnetic order, the pressure changes by +3.81 and −3.42 GPa, which is a bulk modulus of 181 GPa. Each 1% of volume changes a by 0.33% and c by 0.34%.", "The integral of the spin density's size, which is 1.04 μB per atom, changes by −8.24% when squeezed and by +8.62% when stretched, so d ln m/d ln V is 4.21. The net moment changes by +0.023 and −0.013 μB per formula unit.", "The remaining notes are on the crystal's structure and ground state.", "The magnetic order is undecided, since the lowest states are too close to rank with confidence."]}, "run_times": {"this_property": ["r²SCAN relaxation in a fixed cell, 5 runs (6 atoms, 1,152 k-points, spin-polarised): from 5 s (2 steps) to 28 s (4 steps) on 16 vCPUs, summing to 75 s."]}}